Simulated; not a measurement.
{"formula": "CuZnS2", "space_group": "P-4m2", "property": "magnetic ground state among collinear orders", "method": {"name": "r²SCAN", "program": "dft", "known_error": "On metals with no moment on V to Ni or in an f shell in our tests, it told rightly whether a magnet has a net moment or is an antiferromagnet in 4 of 7, gave moments to 7 of 18 that have no magnetic order, and made weak magnets' moments several times too large. Its competing phases and elements may have used any of our builds. Put on one zero, their energies agreed within 0.13 meV per atom in nine of ten, but about one magnetic run in fifty ended in another state."}, "notes": ["The moments are spins alone, and a site's is that within a sphere whose radius is about 0.4 of its atom's shortest bond.", "The polarisation is averaged over about 0.1 eV."], "caution": "Some of these results are doubtful; see the notes after them.", "values": {"magnetic_order": "ferromagnetic", "kind_of_order_is_decided_in_this_method": false, "net_moment_μB_per_formula_unit": 0.13, "magnetisation_T": 0.02, "site_moments_μB": {"Cu": 0.06}, "spin_polarisation_at_fermi_level_percent": 4, "list_of_orders": [{"order": "parallel spins (0.2 μB on Cu)", "energy_meV_per_magnetic_atom": 0}, {"order": "no moments", "energy_meV_per_magnetic_atom": 2.5}]}, "structure": {"cell": {"a": 3.688, "c": 5.407}, "sites": [["Cu", "1a", 0, 0, 0], ["Zn", "1c", 0.5, 0.5, 0.5], ["S", "2g", 0, 0.5, 0.2423]], "relaxed_in": "r²SCAN", "starting_structure": "a calculated one from the Alexandria database"}, "ground_state": {"method": "r²SCAN", "program": "dft", "energy_above_hull_meV_per_atom": 64}, "notes_on_the_results": {"notes": ["By their coarse meshes of k-points, the list's energies can be several meV off.", "Another structure of this formula, one from Alexandria in space group R3m, lies 17 meV per atom below the crystal.", "The magnetic order is undecided, since the lowest states are too close to rank with confidence. The values are for one of them. DFT often gives a metal weak moments that the real one lacks, so this one's may not be real.", "This is the lowest state found from nine collinear starts. The list's distances and energies, per Cu, are from rougher runs with fewer k-points, on the structure relaxed from parallel spins. With the two compared states relaxed and with the full k-points, the best other state lies 0.4 meV per Cu higher."]}}